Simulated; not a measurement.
{"property": "migration barrier of a dopant or an impurity", "host": "SiC", "host_structure": "4H", "guest": "Pd", "defect": "interstitial Pd", "charge": 0, "unpaired_electrons": 0, "choice_of_charge": "A rough first look in r²SCAN tried the charges +2, +1 and 0. This one was taken as the lowest of those over part of the gap. It needn't be the stable one at a given Fermi level.", "definition": "The highest point of the lowest path that was found on which the guest can travel without end in at least one direction, counted from the defect's lowest form (a form is a relaxed local minimum), at a fixed charge and spin. As for diffusion in equilibrium, the path needn't pass through that form, though a guest that starts there has to get out of it first. The guest may take a host atom's site while that atom stays beside it (within 3.3 Å for the lowest form, unless the path has a lower one, and about 4.7 Å on the way, or 0.3 Å more in the larger cell). It leaves out the energy to form the defect, and any trapping at others.", "method": "Plane-wave PAW DFT in our DFT code, on the host's r²SCAN lattice, with the supercell fixed and all atoms free. Forms were relaxed from many starts and joined by climbing-image elastic bands, in r²SCAN at 420 eV, in 96 sites with one mean-value k-point. The search then went on from its low forms and hops in 400 sites with one mean-value k-point. In all it took 141 relaxations and 116 bands in r²SCAN. r²SCAN's barrier is from single points on the deciding structures, at 520 eV with 2×2×2 k-points. HSE06's adds to each of those the change from r²SCAN to HSE06 in the 96-site cell, where both relaxed the forms and the bands. HSE06 had no search of its own. The barrier has no spin polarisation. Single points at 420 eV, with the searches' k-points, then tested the lowest form and the highest saddle against r²SCAN's triplet and, if that lay under 2.5 eV above, against a start with opposite spins. Warnings about magnetism can come from those. There is no zero-point, thermal, spin–orbit or added dispersion term.", "known_errors": "Against measured barriers of interstitials, r²SCAN missed 13 in covalent semiconductors, mostly silicon, by 0.11 eV on average (at worst 0.75 too low); 5 of H, Li and He in TiO₂, SnO₂ and In₂O₃ by 0.42 eV on average (at worst 1.15 too low); and 10 loosely measured ones, most in nitrides, by 0.43 eV on average (at worst 1.15 too low). HSE06 did about as well. None was of a halogen or in HfO₂, ZrO₂ or Al₂O₃, and a measured barrier can include trapping or be along a harder direction. The search can miss a lower form or path. A second one, with other random starts and twice the effort, moved 3 of 97 barriers by over 0.1 eV. VASP, on the same structures, came within 0.02 eV of 18 r²SCAN barriers of closed-shell defects in hosts with a gap, on average, and 0.11 at worst.", "migration_barrier_eV": {"r2SCAN": 0.8, "HSE06": 0.82}, "r2SCAN_barrier_is_for_travel": "within the (0 0 1) plane", "directions": {"about": "These are r²SCAN's as relaxed, and those by extent count from form A. Directions and planes are in the conventional cell, and stand for their equivalents, which together may span more dimensions than one path does. All but the lowest had a lighter search, and so are upper bounds.", "r2SCAN_barriers_by_extent_of_travel_eV": {"within the (0 0 1) plane": 0.81, "in all three dimensions": 1.81}}, "path": {"about": "Structures and energies here are r²SCAN's as relaxed, before the final single points, and energies count from form A. A letter stands for all of a form's copies by symmetry, and a hop may be taken either way. Up to five of the lowest forms are listed, with those on the path. Other atoms than those named may lie well off their sites.", "forms": {"A": {"r2SCAN_energy_eV": 0.0, "is": "Pd between the sites. Nearest to the guest are 3 C at 1.99 to 2.17 Å and 4 Si at 2.12 to 2.45 Å."}, "B": {"r2SCAN_energy_eV": 0.09, "is": "Pd between the sites. Nearest to the guest are 4 C at 2.07 to 2.10 Å and 6 Si at 2.29 to 2.34 Å."}, "C": {"r2SCAN_energy_eV": 0.12, "is": "Pd between the sites. Nearest to the guest are 2 C at 2.00 to 2.03 Å, 1 Si at 2.13 Å, 2 C at 2.24 Å and 4 Si at 2.34 to 2.38 Å."}, "D": {"r2SCAN_energy_eV": 0.14, "is": "Pd between the sites. Nearest to the guest are 2 C at 2.01 Å, 1 Si at 2.13 Å, 2 C at 2.22 Å and 4 Si at 2.35 to 2.36 Å."}, "E": {"r2SCAN_energy_eV": 0.77, "is": "Pd between the sites. Nearest to the guest are 2 C at 1.99 to 2.03 Å, 2 Si at 2.11 Å, 2 C at 2.35 to 2.46 Å and 2 Si at 2.35 to 2.42 Å."}}, "hops": [{"hop": 1, "between": ["A", "A"], "largest_moves": "C by 0.5 Å, C by 0.5 Å and Pd by 0.5 Å", "r2SCAN_energies_along_it_eV": [0.04, 0.12, 0.14, 0.11, 0.0]}, {"hop": 2, "between": ["A", "A"], "largest_moves": "Pd by 2.7 Å", "r2SCAN_energies_along_it_eV": [0.0, 0.05, 0.81, 0.77, 0.8, 0.47, 0.06, 0.04], "is_the_highest": true}], "a_sequence_of_hops_that_repeats": [1, 2], "at_the_highest_saddle": "Nearest to the guest are 3 C at 2.03 to 2.15 Å and 3 Si at 2.12 to 2.28 Å."}, "r2SCAN_as_relaxed_by_sites_in_the_supercell_eV": {"96": 0.72, "400": 0.81, "96, for the larger cell's form and saddle": 0.82}, "structures": {"about": "The cells are the host's r²SCAN ones. The atoms are those within 4.5 Å of the guest, in Å from it, as r²SCAN relaxed them. The saddle needn't lie beside the lowest form.", "space_group": "P6_3mc (186)", "conventional_cell_ang": [[3.078, 0.0, 0.0], [-1.539, 2.665, 0.0], [0.0, 0.0, 10.077]], "supercell_ang": [[15.388, 0.0, 0.0], [-7.694, 13.326, 0.0], [0.0, 0.0, 20.153]], "lowest_form": ["Pd 0.00 0.00 0.00", "C -1.35 1.46 0.06", "C 0.33 -1.97 0.20", "Si -1.40 -1.23 0.99", "C 1.91 1.02 0.17", "Si 0.26 2.07 0.86", "Si 1.92 -0.88 0.88", "Si -1.32 1.08 -1.76", "Si 0.26 -1.78 -1.74", "Si 1.84 0.97 -1.73", "C -1.29 -0.81 -2.33", "C 0.28 1.87 -2.37", "C 1.81 -0.84 -2.34", "C -1.31 -0.89 2.80", "C 0.25 1.86 2.73", "Si 0.25 0.06 3.32", "C 1.81 -0.84 2.73", "C -2.91 -1.81 0.20", "Si -2.88 1.90 0.83", "Si -2.82 -1.72 -1.71", "Si 0.27 -3.62 0.86", "C 0.30 3.76 0.18", "C 3.38 -1.75 0.19", "Si 3.37 1.87 0.83", "Si 0.27 3.64 -1.71", "Si 3.34 -1.72 -1.71", "C -2.87 1.87 -2.39", "C 0.26 -3.54 -2.36", "C -2.83 1.83 2.72", "Si -2.84 0.06 3.36", "C -4.37 0.95 0.19", "C 0.26 -3.54 2.74", "Si -1.29 -0.82 -4.22"], "highest_saddle": ["Pd 0.00 0.00 0.00", "C 1.16 -1.46 0.80", "C -1.09 -0.08 -1.79", "Si -1.22 -0.10 1.72", "Si 1.12 -1.47 -1.05", "C -0.98 1.69 0.92", "Si -0.99 1.69 -1.16", "Si 2.32 -0.28 1.52", "C 2.20 1.53 0.87", "Si 2.18 1.52 -1.04", "Si -2.46 -1.08 -1.05", "C -2.53 -1.12 0.90", "C 2.33 -0.26 -1.73", "Si 0.64 2.45 1.51", "C 0.65 2.46 -1.69", "Si 0.72 -3.01 1.52", "C 0.70 -3.06 -1.74", "C -0.92 -0.23 3.49", "Si -0.89 -0.22 -3.57", "Si -2.50 2.49 1.51", "C -2.52 2.52 -1.70", "C -0.87 -3.79 0.87", "Si -0.88 -3.79 -1.03", "C 2.20 -0.24 3.39", "Si -2.43 -2.90 1.50", "C -2.41 -2.88 -1.65", "C 3.86 -1.13 0.87", "Si 3.83 -1.13 -1.03", "Si 0.66 0.66 4.02", "C 0.65 2.43 3.39", "Si 2.22 -0.24 -3.59", "C 0.67 0.65 -4.18", "Si -4.04 -0.22 1.50", "C -4.01 -0.22 -1.66", "C 0.66 4.21 0.87", "Si 0.65 2.44 -3.57", "C -4.00 1.55 0.87", "Si 0.66 4.22 -1.03", "Si -4.00 1.56 -1.04"]}, "warnings_in_any_run_including_those_set_aside": {"cutoff_below_recommended": "The cutoff of 420 eV is below the recommended 500 eV.", "lost_moment": "An atom or the cell lost its initial magnetic moment.", "neb_end_point": "The last end point has a residual force of 0.0663 eV/Å, so the barrier from this end point is underestimated.", "barrier_in_doubt": "The path is highest at an end point, so it has no barrier, to the accuracy of force_tolerance."}, "run_times": ["a first look at one charge, with several r²SCAN relaxations side by side, in our DFT code (97 atoms): 211 s on 16 vCPUs (AMD EPYC).", "a stretch of the search, which is many r²SCAN relaxations and elastic bands, in our DFT code, 4 runs (97 to 401 atoms): 1,744 to 6,131 s each on 16 vCPUs (AMD EPYC, Intel Xeon).", "r²SCAN single point, in our DFT code, 2 runs (97 atoms): 14 to 16 s each on 16 vCPUs (AMD EPYC).", "r²SCAN single point, at the higher cutoff and on the finer mesh, in our DFT code, 4 runs (401 atoms): 346 to 456 s each on 16 vCPUs (AMD EPYC).", "relaxations in r²SCAN and then in HSE06, in our DFT code, 3 runs (97 atoms): 56 to 71 s each on 16 vCPUs (AMD EPYC).", "elastic bands in r²SCAN and then in HSE06, with their ends' relaxations, in our DFT code (97 atoms): 417 s on 16 vCPUs (AMD EPYC).", "HSE06 single point, in our DFT code (97 atoms): 30 s on 16 vCPUs (AMD EPYC).", "r²SCAN single points that test a closed shell against spin-polarised states, in our DFT code (401 atoms): 786 s on 16 vCPUs (AMD EPYC).", "r²SCAN and HSE06 single points that test a closed shell against spin-polarised states, in our DFT code, 2 runs (97 atoms): 130 to 266 s each on 16 vCPUs (AMD EPYC)."]}